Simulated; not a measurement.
{"formula": "Y2Ir5GeB2", "space_group": "P4/mbm", "property": "orbital make-up of the electronic states", "method": {"name": "r²SCAN, with Löwdin's projections of the states", "program": "our DFT code", "known_error": "In our tests on 61 crystals, our DFT code and VASP agreed within 0.05 eV on a centre and 1 point on a share nine times in ten, but another choice of orbitals often changes a share by 10 to 60% of itself, and typically moves a centre by 0.1 eV, or by 0.3 for an early metal's d and 0.7 for a metal's p."}, "notes": ["Our DFT code projects the states on free atoms' orbitals, made orthogonal by Löwdin's method, and our own script averages over energy, so counts and shares are approximate.", "A shell's centre is the mean energy of the middle 80% of its filled states, over all its element's atoms, and its marks are the means around their 10% and 90% points. Its count includes its share of the bonds, so a formally empty shell has one too.", "Energies are from the Fermi level, and states are counted down to −12 eV, or −17 for Y 4d, Ge 4s, Ge 4p and B 2p. A shell may have gaps between its marks, so its centre is a mean and needn't be a level. Weight in a distant band can pull a mark far out, and the centre too.", "Densities of states are of both spins, and are converged to about 5%, except beside narrow peaks and in dips. Those at the Fermi level are averaged over about 0.1 eV, so beside a steep edge they take in its tail.", "The rest of the states lies in shells that aren't named, such as most elements' outer s, or in no orbital, as between the atoms. Most metals' empty p shells aren't projected on, so their neighbours' counts and shares take in part of that weight.", "The d shell of Y is wide enough to take in part of the neighbours' states, so its weight in the filled states and at the Fermi level can be too high.", "These states are calculated without spin–orbit coupling, which would split Ir 5d."], "structure": {"cell": {"a": 9.42, "c": 3.242}, "sites": [["Y", "4g", 0.1766, 0.6766, 0], ["Ir", "2c", 0, 0.5, 0.5], ["Ir", "8j", 0.069, 0.2185, 0.5], ["Ge", "2a", 0, 0, 0], ["B", "4g", 0.3784, 0.8784, 0]], "relaxed_in": "r²SCAN", "starting_structure": "a calculated one from the Alexandria database"}, "values": {"filled_shells": {"Y 4d": {"electrons_per_atom": 2.2, "centre_eV": -3.79, "lower_mark_eV": -7.9, "upper_mark_eV": -1.1}, "Ir 5d": {"electrons_per_atom": 7.9, "centre_eV": -3.45, "lower_mark_eV": -6.1, "upper_mark_eV": -1.4}, "Ge 4s": {"electrons_per_atom": 1.4, "centre_eV": -9.87, "lower_mark_eV": -11.6, "upper_mark_eV": -5.1}, "Ge 4p": {"electrons_per_atom": 2.9, "centre_eV": -4.54, "lower_mark_eV": -7.4, "upper_mark_eV": -1.6}, "B 2p": {"electrons_per_atom": 2.5, "centre_eV": -4.98, "lower_mark_eV": -7.3, "upper_mark_eV": -1.7}}, "states_at_the_fermi_level_per_eV_per_atom": 0.24, "mean_states_per_eV_per_atom_in_ranges_from_the_fermi_level": {"−1.5 to 0 eV": 0.41, "−0.3 to 0 eV": 0.28, "0 to 0.3 eV": 0.21, "0 to 1.5 eV": 0.36}, "shares_at_the_fermi_level_percent": {"Ir 5d": 56, "Y 4d": 14, "B 2p": 7, "Ge 4p": 5, "Ge 4s": 4, "the rest": 15}, "states_at_the_fermi_level_per_eV_per_atom_of_its_element": {"Y 4d": 0.16, "Ir 5d": 0.27, "Ge 4s": 0.09, "Ge 4p": 0.12, "B 2p": 0.079}}, "ground_state": {"method": "r²SCAN", "program": "our DFT code", "energy_above_hull_meV_per_atom": 78, "magnetic_order": "none"}, "notes_on_the_results": {"notes": ["Within 1.5 eV of the Fermi level the density of states, per eV and atom and averaged over about 0.1 eV, is highest (0.80) at the lower end of that range. Within 1.5 eV of the Fermi level it is lowest (0.20) at +0.30 eV."]}, "run_times": {"this_property": ["Our DFT code, r²SCAN single point with density of states (20 atoms, 176 k-points, 980-point k-mesh for the density of states): 50 s on 16 vCPUs (Intel Xeon)."]}}